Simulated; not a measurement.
{"material": "Hf0.5Zr0.5O2 with Al on 6.25% of the cation sites and compensating vacancies on 1.56% of the O sites, as a (111) film at -2% biaxial strain", "wanted": "its permittivity, stiffness and piezoelectric constants", "series": ["Hf0.5Zr0.5O2 with 2 Al on cation sites and 1 anion vacancy, in a cell of 32 formula units, as a (111) film: the strain changes", "Fluorite oxides with 2 Al on cation sites and 1 anion vacancy, in a cell of 32 formula units, as a (111) film at -2% strain: the host changes", "Hf0.5Zr0.5O2 with 2 X on cation sites and 1 anion vacancy, in a cell of 32 formula units, as a (111) film at -2% strain: the element X changes", "Hf0.5Zr0.5O2 with 2n Al on cation sites and n anion vacancies, in a cell of 32 formula units, as a (111) film at -2% strain: the number n changes"], "method": "Plane-wave PAW DFT in our DFT code, at 0 K, in a neutral periodic cell of 32 formula units, Hf15Zr15Al2O63, with a smooth cutoff centred at 570 eV (510 in HSE06). Structures were searched with the learned potential PET-MAD, and relaxed on the forces of r²SCAN+rVV10. The cations are in one fixed quasi-random arrangement. Vacancies and guest anions are on the lowest sites that a search of each stress-free phase found. The search for the tetragonal phase leans against forms in which Hf and Zr lose their eighth bond, so such a form can lie lower. The film is a bulk cell with no surfaces, whose plane is held at this strain from the same composition's stress-free polar phase (positive is tensile). It can stretch and shear out of that plane. The other phases are clamped to that plane, each in the lowest of the orientations that fit it best. One that wasn't found may last in an orientation that fits less well. Values in r²SCAN, PBEsol and LDA are each relaxed again in that functional, on its own lattice. Gaps are between the last filled and the first empty level on four k-points that include Γ, after a search for lower electronic states, and HSE06's are on the r²SCAN+rVV10 structures. Optical permittivities and Born charges are by perturbation theory, on k-points that our DFT code refines. The ions' harmonic response, the stiffness and the Berry phases are by finite differences on the k-point (¼, ¼, ¼).", "definitions": "Permittivities are relative and at fixed strain, stiffnesses are at fixed field, and piezoelectric constants are the proper ones. All are those of one domain, with no part from moving walls, hopping defects or a change of phase. Axes 1, 2 and 3 are x, y and z, which lie along or near each cell's a, b and c. In the polar phase a is the long axis, and c points along the polarisation as counted from the fluorite structure. The tetragonal phase has a cell like the fluorite's, and its fourfold axis is that of its largest shift, which is usually a. d33f is along the normal of the film, with the plane across it clamped. A mean is a third of the trace. Stiffnesses are the slopes of the stress in the strained state, and C13 is that of σ3. The effective polar frequency is that at which one vibration with all the Born charges' strength would give the ions' part of the permittivity. The shifts are means along axis 3, for a field or a strain along it, and linearity is tested only there. Coordinations are Hoppe's effective ones.", "known_errors": ["Mean errors of r²SCAN+rVV10 against measurements at room temperature, with marks that were set beforehand: monoclinic and polar fluorites' static permittivity, 17% on 4 values (mark 25%); bulk yttria-stabilised zirconia's static permittivity, 21% on 4 values (mark 20%) and 44% on 1 change with doping, which misses; doped tetragonal and cubic films' static permittivity, 41% on 6 values (mark 25%), which misses; yttria-stabilised zirconia's optical permittivity, 9% on 1 value (mark 10%).", "For HfO2 and its alloys alone, the sizes were off by these amounts: static permittivity −31 to +145% (8 values).", "For ZrO2 and its alloys alone, the sizes were off by these amounts: static permittivity −11 to +27% (6 values); optical permittivity +9% (1 value).", "Laboratories differ by up to about half on these permittivities. Stiffnesses, piezoelectric constants, strained films and uncompensated vacancies weren't checked against measurements.", "Against denser k-meshes, in one or two doped cells, the semilocal permittivities, stiffnesses and e33 moved by 0.2% at most, and the shears' e by under 2%, but the one k-point splits tetragonal HfO2's two equal principal values by up to 6%.", "In 16 polar cells VASP, along our DFT code's patterns of shifts, differed on average by 2.9% in the ions' part of ε33, 3.7% in e33 and 0.6% in C33.", "In 3 doped hafnias, the standard deviation between two or three quasi-random arrangements was 0 to 2% in the monoclinic phase's mean static permittivity, 1 to 5% in the polar one's, 18 to 39% in the tetragonal one's and 7 to 43% in e33.", "In 5 doped zirconias, the standard deviation between two or three quasi-random arrangements was 0 to 1% in the monoclinic phase's mean static permittivity, 1 to 10% in the polar one's, 2 to 7% in the tetragonal one's and 3 to 32% in e33."], "doubts": ["Some of these results are doubtful; see the notes after them."], "phases": {"polar orthorhombic (Pca2₁)": {"mean_static_permittivity": {"r²SCAN+rVV10": 31.4, "r²SCAN": 30.6}, "static_permittivity_normal_to_the_film": {"r²SCAN+rVV10": 26.1, "r²SCAN": 26.6}, "static_permittivity_11_22_33": {"r²SCAN+rVV10": [19.6, 34.3, 40.1], "r²SCAN": [19.7, 34.3, 37.7]}, "mean_optical_permittivity": {"r²SCAN+rVV10": 4.77, "r²SCAN": 4.74}, "e33_C_per_m2": {"r²SCAN+rVV10": -1.1, "r²SCAN": -0.96}, "e31_C_per_m2": {"r²SCAN+rVV10": 0.43, "r²SCAN": -0.32}, "e32_C_per_m2": {"r²SCAN+rVV10": -1.76, "r²SCAN": -1.56}, "e15_C_per_m2": {"r²SCAN+rVV10": 0.11, "r²SCAN": 0.01}, "e24_C_per_m2": {"r²SCAN+rVV10": 2.79, "r²SCAN": 2.53}, "d33f_pm_per_V": {"r²SCAN+rVV10": -3.86, "r²SCAN": -6.0}, "C11_C22_C33_GPa": {"r²SCAN+rVV10": [324, 415, 426], "r²SCAN": [306, 409, 419]}, "C23_C13_C12_GPa": {"r²SCAN+rVV10": [144, 123, 145], "r²SCAN": [142, 111, 133]}, "C44_C55_C66_GPa": {"r²SCAN+rVV10": [20, 47, 56], "r²SCAN": [30, 43, 54]}, "gap_eV": {"r²SCAN+rVV10": 4.12, "r²SCAN": 4.13, "HSE06": 5.26}, "lattice_constants_A": {"r²SCAN+rVV10": [5.217, 5.025, 5.044], "r²SCAN": [5.241, 5.035, 5.057]}, "no_value": {"PBEsol": "It relaxed to a structure nearer to the tetragonal phase. It ended 0.29 Å rms from the pure tetragonal phase, with 0 atoms over 0.7 Å from its sites, and 22% of the way to the polar phase.", "LDA": "It relaxed to a structure nearer to the tetragonal phase. It ended 0.25 Å rms from the pure tetragonal phase, with 0 atoms over 0.7 Å from its sites, and 18% of the way to the polar phase."}, "what_explains_them_in_r²SCAN+rVV10": {"angles_deg": [87.7, 88.1, 87.9], "volume_per_cation_site_A3": 32.99, "density_g_per_cm3": 8.034, "by_element": {"Al": {"coordination": 4.3, "bond_A": 1.839, "bader_charge_e": 2.59, "mean_born_charge_e": 3.31, "shift_against_O_pm_per_MV_per_cm": 3.37, "shift_against_O_pm_per_percent_of_strain": -1.09}, "Hf": {"coordination": 6.4, "bond_A": 2.113, "bader_charge_e": 2.73, "mean_born_charge_e": 5.2, "shift_against_O_pm_per_MV_per_cm": 7.46, "shift_against_O_pm_per_percent_of_strain": -0.69}, "Zr": {"coordination": 6.5, "bond_A": 2.13, "bader_charge_e": 2.69, "mean_born_charge_e": 5.27, "shift_against_O_pm_per_MV_per_cm": 8.02, "shift_against_O_pm_per_percent_of_strain": -0.88}, "O": {"coordination": 3.2, "bond_A": 2.101, "bader_charge_e": -1.37, "mean_born_charge_e": -2.6}}, "mean_stress_in_the_plane_GPa": -4.0, "anions'_mean_polar_shift_A": 0.17, "vacancies'_and_guest_anions'_sites": [{"what": "anion vacancy", "bonded_sites": ["Al", "Zr", "Zr"], "nearest_dopant_A": 2.1}], "effective_polar_frequency_per_cm": 252, "ions'_part_of_the_permittivity_33": {"linear": 35.3, "between fields of ±1 MV/cm": 155.0}, "with_the_ions_clamped": {"e33_C_per_m2": 0.46, "C33_GPa": 478}, "ions'_part_of_e33_C_per_m2": {"linear": -1.56, "between strains of ±0.5%": -1.58}}}, "tetragonal (P4₂/nmc)": {"orientation": "It has its fourfold axis at about 55° to the film's normal.", "mean_static_permittivity": {"r²SCAN+rVV10": 30.2, "r²SCAN": 29.2, "PBEsol": 30.2, "LDA": 33.3}, "static_permittivity_normal_to_the_film": {"r²SCAN+rVV10": 25.2, "r²SCAN": 23.2, "PBEsol": 24.0, "LDA": 35.9}, "static_permittivity's_principal_values": {"r²SCAN+rVV10": [18.8, 27.7, 44.2], "r²SCAN": [18.4, 25.7, 43.3], "PBEsol": [19.5, 25.7, 45.4], "LDA": [19.9, 38.6, 41.4]}, "mean_optical_permittivity": {"r²SCAN+rVV10": 4.75, "r²SCAN": 4.7, "PBEsol": 5.14, "LDA": 5.19}, "gap_eV": {"r²SCAN+rVV10": 4.49, "r²SCAN": 4.47, "PBEsol": 3.87, "LDA": 3.98, "HSE06": 5.63}, "lattice_constants_A": {"r²SCAN+rVV10": [5.204, 5.063, 5.08], "r²SCAN": [5.251, 5.079, 5.097], "PBEsol": [5.206, 5.069, 5.085], "LDA": [5.121, 5.019, 5.035]}, "share_of_Hf_and_Zr_with_eight_bonds_of_those_that_vacancies_allow": {"r²SCAN+rVV10": 0.38, "r²SCAN": 0.27, "PBEsol": 0.27, "LDA": 0.46}, "what_explains_them_in_r²SCAN+rVV10": {"angles_deg": [86.9, 87.8, 87.7], "volume_per_cation_site_A3": 33.36, "density_g_per_cm3": 7.944, "by_element": {"Al": {"coordination": 4.2, "bond_A": 1.835, "bader_charge_e": 2.59, "mean_born_charge_e": 3.31, "shift_against_O_pm_per_MV_per_cm": 1.44}, "Hf": {"coordination": 6.3, "bond_A": 2.115, "bader_charge_e": 2.72, "mean_born_charge_e": 5.14, "shift_against_O_pm_per_MV_per_cm": 1.34}, "Zr": {"coordination": 6.6, "bond_A": 2.144, "bader_charge_e": 2.69, "mean_born_charge_e": 5.26, "shift_against_O_pm_per_MV_per_cm": 1.21}, "O": {"coordination": 3.1, "bond_A": 2.108, "bader_charge_e": -1.37, "mean_born_charge_e": -2.58}}, "mean_stress_in_the_plane_GPa": 0.5, "anions'_mean_tetragonal_shift_along_a_b_c_A": [0.32, 0.01, 0.03], "vacancies'_and_guest_anions'_sites": [{"what": "anion vacancy", "bonded_sites": ["Al", "Hf", "Hf", "Hf"], "nearest_dopant_A": 2.4}], "effective_polar_frequency_per_cm": 254, "ions'_part_of_the_permittivity_33": {"linear": 30.1, "between fields of ±1 MV/cm": 30.2}}}, "monoclinic (P2₁/c)": {"orientation": "It has its long axis (when stress-free) at about 55° to the film's normal, its twofold axis at about 55° to the film's normal and the normal within its acute angle.", "mean_static_permittivity": {"r²SCAN+rVV10": 21.7, "r²SCAN": 21.4, "PBEsol": 21.9}, "static_permittivity_normal_to_the_film": {"r²SCAN+rVV10": 19.5, "r²SCAN": 19.4, "PBEsol": 20.2}, "static_permittivity's_principal_values": {"r²SCAN+rVV10": [15.7, 20.8, 28.6], "r²SCAN": [15.6, 20.9, 27.6], "PBEsol": [16.3, 21.4, 28.2]}, "mean_optical_permittivity": {"r²SCAN+rVV10": 4.63, "r²SCAN": 4.6, "PBEsol": 5.01}, "gap_eV": {"r²SCAN+rVV10": 4.41, "r²SCAN": 4.46, "PBEsol": 3.95, "HSE06": 5.58}, "lattice_constants_A": {"r²SCAN+rVV10": [5.024, 5.316, 5.146], "r²SCAN": [5.037, 5.34, 5.163], "PBEsol": [5.019, 5.317, 5.144]}, "no_value": {"LDA": "It relaxed to a structure nearer to the tetragonal phase. It ended 0.35 Å rms from the pure tetragonal phase, with 1 atom over 0.7 Å from its sites, and 32% of the way to the polar phase."}, "what_explains_them_in_r²SCAN+rVV10": {"angles_deg": [83.7, 89.1, 86.8], "volume_per_cation_site_A3": 34.09, "density_g_per_cm3": 7.774, "by_element": {"Al": {"coordination": 4.9, "bond_A": 1.891, "bader_charge_e": 2.59, "mean_born_charge_e": 3.31, "shift_against_O_pm_per_MV_per_cm": 0.6}, "Hf": {"coordination": 6.3, "bond_A": 2.108, "bader_charge_e": 2.72, "mean_born_charge_e": 5.13, "shift_against_O_pm_per_MV_per_cm": 0.93}, "Zr": {"coordination": 6.2, "bond_A": 2.115, "bader_charge_e": 2.69, "mean_born_charge_e": 5.25, "shift_against_O_pm_per_MV_per_cm": 1.02}, "O": {"coordination": 3.1, "bond_A": 2.097, "bader_charge_e": -1.37, "mean_born_charge_e": -2.58}}, "mean_stress_in_the_plane_GPa": -2.7, "vacancies'_and_guest_anions'_sites": [{"what": "anion vacancy", "bonded_sites": ["Al", "Hf", "Zr"], "nearest_dopant_A": 2.1}], "effective_polar_frequency_per_cm": 311, "ions'_part_of_the_permittivity_33": {"linear": 22.9, "between fields of ±1 MV/cm": 22.9}}}}, "changes": {"from": "Hf0.5Zr0.5O2 with Al on 6.25% of the cation sites and compensating vacancies on 1.56% of the O sites, as a (111) film at 0% biaxial strain", "the polar phase's static permittivity normal to the film": {"r²SCAN+rVV10": -0.4, "r²SCAN": 0.0, "methods_agree_on_the_sign": "too close to tell"}, "the polar phase's e33, in C/m²": {"r²SCAN+rVV10": 0.35, "r²SCAN": 0.25, "methods_agree_on_the_sign": "yes"}, "the polar phase's d33 with its plane clamped, in pm/V": {"r²SCAN+rVV10": -0.2, "r²SCAN": -2.58, "methods_agree_on_the_sign": "yes"}, "the tetragonal phase's static permittivity normal to the film, with its fourfold axis at about 55° to the film's normal": {"r²SCAN+rVV10": -9.7, "r²SCAN": -7.6, "PBEsol": -15.0, "LDA": 2.0, "methods_agree_on_the_sign": "no", "note": "In at least one method the other case's tetragonal cell is far from its pure phase."}}, "r²SCAN+rVV10_structure_of_the_polar_phase": {"cell_A": [[10.43, 0.209, 0.184], [0.159, 10.046, 0.184], [0.159, 0.209, 10.086]], "fractional_positions": {"Al": "0.0096 0.0141 0.0053; 0.7590 0.4866 0.7258", "Hf": "0.9877 0.0011 0.5052; 0.0150 0.7720 0.2505; 0.9879 0.5025 0.5052; 0.0032 0.2601 0.7618; 0.7364 0.7463 0.4920; 0.7401 0.2591 0.5125; 0.5038 0.7427 0.7425; 0.5191 0.7514 0.2414; 0.4840 0.4880 0.0013; 0.4823 0.4918 0.5020; 0.5071 0.2525 0.7580; 0.2699 0.9953 0.2454; 0.2348 0.7568 0.0010; 0.2315 0.7616 0.5008; 0.2333 0.2532 0.0058", "Zr": "0.0069 0.7731 0.7613; 0.9856 0.5040 0.0048; 0.0204 0.2558 0.2600; 0.7401 0.9838 0.7390; 0.7539 0.9876 0.2476; 0.7383 0.7263 0.9628; 0.7650 0.4863 0.2548; 0.7460 0.2621 0.9856; 0.5127 0.9979 0.0003; 0.4904 0.9937 0.4971; 0.5251 0.2570 0.2592; 0.2601 0.9933 0.7538; 0.2530 0.4929 0.7533; 0.2635 0.4923 0.2555; 0.2341 0.2586 0.5091", "O": "0.8484 0.8747 0.8667; 0.8838 0.8611 0.6163; 0.8586 0.8542 0.3675; 0.9132 0.9257 0.1263; 0.9106 0.6290 0.8591; 0.8191 0.5930 0.5906; 0.9271 0.6015 0.3358; 0.8240 0.5994 0.0952; 0.8433 0.3894 0.8584; 0.8868 0.3606 0.6232; 0.8665 0.3570 0.3779; 0.8915 0.3436 0.1176; 0.9142 0.1377 0.9087; 0.8366 0.1099 0.6128; 0.9193 0.1011 0.3392; 0.5987 0.8653 0.8644; 0.6352 0.8786 0.6142; 0.6105 0.8841 0.3629; 0.6609 0.8694 0.1124; 0.6681 0.6198 0.8126; 0.5645 0.6519 0.5668; 0.6766 0.6461 0.3306; 0.5716 0.6434 0.0710; 0.5961 0.3596 0.8920; 0.6392 0.3897 0.6404; 0.6158 0.3845 0.3854; 0.6431 0.3853 0.1298; 0.6620 0.1250 0.8608; 0.5841 0.1396 0.6037; 0.6751 0.1403 0.3627; 0.6271 0.1256 0.1145; 0.3522 0.8445 0.8626; 0.3850 0.8540 0.6155; 0.3623 0.8538 0.3669; 0.4057 0.8621 0.1139; 0.4199 0.5831 0.8250; 0.3166 0.5925 0.5774; 0.4304 0.5882 0.3226; 0.3197 0.5927 0.0792; 0.3522 0.3540 0.8768; 0.3861 0.3538 0.6283; 0.3665 0.3550 0.3803; 0.3933 0.3521 0.1286; 0.4240 0.0864 0.8317; 0.3293 0.0958 0.5820; 0.4309 0.0932 0.3263; 0.3464 0.1028 0.0806; 0.0996 0.9061 0.8906; 0.1360 0.8934 0.6312; 0.1091 0.8943 0.3804; 0.1601 0.8787 0.1378; 0.1657 0.6538 0.8399; 0.0682 0.6563 0.5914; 0.1747 0.6553 0.3368; 0.0668 0.6598 0.0875; 0.0993 0.3892 0.8788; 0.1318 0.3906 0.6319; 0.1142 0.3912 0.3805; 0.1400 0.3895 0.1287; 0.1723 0.1559 0.8384; 0.0737 0.1499 0.5974; 0.1795 0.1493 0.3445; 0.0891 0.1348 0.1003"}}, "notes_on_the_results": {"doubts": ["In every method the polar cell lies 40 to 41% of the way from the pure phase to the tetragonal phase, so its piezoelectric constants can be far from an undistorted one's.", "The polar phase's ions don't respond linearly to fields of ±1 MV/cm in r²SCAN+rVV10, so its linear values may hold only for much smaller ones.", "In every method the tetragonal cell has distorted with the cell's own period, and only 27 to 46% of the Hf and Zr that could have eight bonds keep them. That can halve its permittivity.", "In every method the monoclinic cell lies 34 to 39% of the way from the pure phase to the tetragonal phase, so its permittivity can be far from an undistorted one's."]}, "run_times": ["one phase's search with PET-MAD, and its r²SCAN+rVV10 relaxations in our DFT code, 3 runs (95 atoms): 912 to 1,065 s each on 4 vCPUs (AMD EPYC).", "one phase's search with PET-MAD, and its r²SCAN+rVV10 relaxations in our DFT code, 3 runs (95 atoms): 923 to 1,369 s each on 8 vCPUs (AMD EPYC).", "one phase's r²SCAN+rVV10 relaxations in our DFT code as a clamped film, with starts and steps from PET-MAD, 3 runs (95 atoms): 116 to 418 s each on 8 vCPUs (AMD EPYC).", "r²SCAN+rVV10 relaxations and responses to fields and strains, for 3 phases, in our DFT code (95 atoms): 3,048 s on 16 vCPUs (AMD EPYC).", "the phases relaxed again in r²SCAN, in our DFT code, with steps from PET-MAD (95 atoms): 347 s on 8 vCPUs (AMD EPYC).", "r²SCAN relaxations and responses to fields and strains, for 3 phases, in our DFT code (95 atoms): 1,250 s on 16 vCPUs (AMD EPYC).", "the phases relaxed again in PBEsol, in our DFT code, with steps from PET-MAD (95 atoms): 254 s on 8 vCPUs (AMD EPYC).", "PBEsol relaxations and responses to fields and strains, for 2 phases, in our DFT code (95 atoms): 515 s on 16 vCPUs (AMD EPYC).", "the phases relaxed again in LDA, in our DFT code, with steps from PET-MAD (95 atoms): 327 s on 8 vCPUs (AMD EPYC).", "LDA relaxations and responses to fields and strains, for 1 phase, in our DFT code (95 atoms): 265 s on 16 vCPUs (AMD EPYC).", "HSE06 single points in our DFT code, with a search for lower electronic states (95 atoms): 30 s on one H200."]}